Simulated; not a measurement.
{"formula": "EuO", "space_group": "Fm-3m", "property": "relaxed structure and ground state", "method": {"name": "r²SCAN0", "program": "our DFT code", "in_general": "The crystal is relaxed with density functional theory in our DFT code, a plane-wave PAW code, using r²SCAN0, a hybrid of r²SCAN with a quarter of exact exchange, with spin. DFT starts from a learned potential's guess (PET-MAD or PET-OMat) where that lies near the starting structure, and from the starting structure too where the guess goes far. A few collinear magnetic orders are tried wherever a moment survives, and the relaxation keeps the starting symmetry unless such an order lowers it. All this is at 0 K, for perfectly ordered crystals, without zero-point energy, spin–orbit coupling, a Hubbard U or long-range dispersion forces. Here r²SCAN relaxes each crystal first and searches its magnetic orders. r²SCAN0 then relaxes it again on a coarser k-mesh, and its energy is corrected to the usual mesh by the change that r²SCAN shows between the two. In HSE06, where we tested it, that leaves an error of about 2 meV per atom in an insulator, and up to 20 in a metal. Where both functionals give a crystal no moments and a gap of over 0.15 eV, and r²SCAN shows that the coarser mesh displaces its structure, that is corrected in the same way.", "caveats": ["With divalent europium a hybrid's gap can depend on the code. In HSE06, on the same structures of 18 such crystals, VASP's gap was 6 to about 75% narrower than that of our DFT code, with a median of 13%. The difference was mostly about 0.2 eV, so it matters most in narrow gaps. Our DFT code is probably nearer to HSE06's own result, since its all-electron and PAW gaps agreed within 3% in three such crystals, though no independent code has confirmed that."]}, "notes": ["Eu's 4f electrons are in the valence. Functionals often place such levels poorly, and we haven't tested r²SCAN0 on them."], "caution": "Some of these results are doubtful; see the notes after them.", "structure": {"cell": {"a": 5.115}, "sites": [["Eu", "4a", 0, 0, 0], ["O", "4b", 0.5, 0.5, 0.5]], "relaxed_in": "r²SCAN0", "starting_structure": "a measured one from the Crystallography Open Database", "before_relaxation": {"space_group": "Fm-3m", "cell": {"a": 5.144}, "sites": [["Eu", "4a", 0, 0, 0], ["O", "4b", 0.5, 0.5, 0.5]]}}, "values": {"volume_Å3_per_atom": 16.73, "density_g_per_cm3": 8.33, "formation_energy_eV_per_atom": -2.927, "band_gap_eV": 1.19, "least_direct_gap_eV": 1.32, "magnetic_order": "ferromagnetic", "net_spin_moment_μB_per_formula_unit": 7.0, "largest_atomic_spin_moment_μB": 6.81}, "measured": ["Measured at an unlisted temperature: a = 5.144 Å (Wyckoff, Crystal Structures, volume 1, 1963; COD 9008633). The relaxed volume is 1.7% smaller."], "notes_on_the_results": {"notes": ["Relaxed EuO: space group Fm-3m, 2 atoms in the primitive cell, 16.73 Å³ per atom, 8.33 g/cm³", "Neighbours: Eu has 6 O at 2.56 Å [EuO₆ octahedron]. O has 6 Eu at 2.56 Å. The shortest Eu–Eu distance is 3.62 Å.", "Formation energy: −2.927 eV per atom, from distorted bcc Eu (space group Cmme, antiferromagnetic in the lowest state that our search found in r²SCAN0) and O₂ molecules.", "Magnetism: ferromagnetic, with a net moment of 7.00 μB per formula unit (μ₀M = 2.438 T). The pairs that O bridges at over 140° are Eu–O–Eu at 5.12 Å (180°). The moments within atomic spheres, whose radii are about 0.4 of each atom's shortest bond and so grow with it, are Eu 6.81, O −0.08 μB. r²SCAN searched the magnetic orders from six collinear starts, and its best with opposed spins was then relaxed in r²SCAN0 too. In r²SCAN0 that lies 18.8 meV per Eu above parallel spins. r²SCAN ranked the orders without a gap, which changes the couplings, so an order that wasn't tried in r²SCAN0 may lie lower. In r²SCAN itself, the best order with opposed spins lies 43 meV per Eu above parallel spins.", "r²SCAN0 began from r²SCAN's result, and ran on a coarser k-mesh. r²SCAN makes this crystal a metal, unlike r²SCAN0, so it can't correct the energy for that mesh, which may leave it off by a few meV per atom.", "r²SCAN had relaxed the crystal to 16.07 Å³ per atom.", "Band gap (r²SCAN0): 1.19 eV, indirect, from Γ to X. Both edges belong to the majority spin. The least direct gap within one spin is 1.32 eV, at X. On this structure r²SCAN has no gap."]}, "run_times": {"this_calculation": ["Our DFT code, r²SCAN single point, 11 runs (spin-polarised): from 5 s (2 atoms, 7×7×7 k-mesh) to 43 s (4 atoms, 2,916 k-points) on 4 vCPUs (Intel Xeon), summing to 2.2 min.", "Our DFT code, r²SCAN single point (8 atoms, 2,000 k-points, spin-polarised): 53 s on 16 vCPUs (Intel Xeon).", "Our DFT code, r²SCAN relaxation, 4 runs (spin-polarised): from 16 s (2 atoms, 14×14×14 k-mesh, 4 steps) to 2.6 min (4 atoms, 576 k-points, 5 steps) on 4 vCPUs (Intel Xeon), summing to 3.9 min.", "Our DFT code, r²SCAN relaxation, 2 runs (spin-polarised): 62 s (4 atoms, 3,042 k-points, 2 steps) and 2.1 min (8 atoms, 432 k-points, 5 steps) on 16 vCPUs (Intel Xeon).", "Our DFT code, r²SCAN+U single point, 13 runs (spin-polarised): from 2 s (2 atoms, 7×7×7 k-mesh) to 75 s (2 atoms, 20×20×20 k-mesh) on 4 vCPUs (Intel Xeon), summing to 4.0 min.", "Our DFT code, r²SCAN+U single point (8 atoms, 2,000 k-points, spin-polarised): 98 s on 16 vCPUs (Intel Xeon).", "Our DFT code, r²SCAN+U search for the lowest filling of the orbitals, 2 runs (2 atoms, 4×4×4 k-mesh, spin-polarised, light settings): 2 to 6 s each on 4 vCPUs (Intel Xeon).", "Our DFT code, r²SCAN0 single point, 5 runs (spin-polarised): from 21 s (2 atoms, 432 k-points) to 6.1 min (2 atoms, 12×12×12 k-mesh) on 16 vCPUs (Intel Xeon), summing to 15 min.", "Our DFT code, PBEsol+U single point, 4 runs (spin-polarised): from 1 s (2 atoms, 4×4×4 k-mesh) to 3 s (4 atoms, 32 k-points) on 4 vCPUs (Intel Xeon), summing to 10 s.", "Our DFT code, PBEsol+U search for the lowest filling of the orbitals, 2 runs (spin-polarised, light settings): 2 s (2 atoms, 4×4×4 k-mesh) and 8 s (4 atoms, 32 k-points) on 4 vCPUs (Intel Xeon).", "Our DFT code, r²SCAN0 relaxation, 2 runs (spin-polarised, 5 steps): 7.1 min (2 atoms, 12×12×12 k-mesh) and 10 min (4 atoms, 864 k-points) on 16 vCPUs (Intel Xeon).", "Our DFT code, r²SCAN single point with band energies, 2 runs (2 atoms, 18×18×18 k-mesh, spin-polarised): 35 s (bands at 199 k-points) and 57 s (bands at 3 k-points) on 4 vCPUs (Intel Xeon).", "Our DFT code, r²SCAN0 single point with band energies (2 atoms, 432 k-points, bands at 1 k-point, spin-polarised): 3.0 min on 16 vCPUs (Intel Xeon).", "Together these used 12 vCPU-hours."]}}